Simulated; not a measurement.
{"formula": "NbMnFeSi", "space_group": "F-43m", "property": "relaxed structure and formation energy", "method": {"name": "r²SCAN", "program": "dft", "known_error": "On alloys and other crystals with few anions or none in our tests, it missed measured formation enthalpies by 0.05 eV per atom and volumes by 1.5% on average. Its competing phases and elements may have used any of our builds. Put on one zero, their energies agreed within 0.13 meV per atom in nine of ten, but about one magnetic run in fifty ended in another state."}, "notes": ["A learned potential took the relaxation's first steps, and DFT finished it. No distortion of lower symmetry was looked for, except any that an order of spins or orbitals brings, so the crystal may be unstable against one.", "The hull is built from a list of measured and predicted phases of these elements, in the same method. Most of those were relaxed by a learned potential and then loosely by DFT, which in a few left the potential's cell as it was.", "In our tests the cohesive energies of 22 transition metals missed by 0.4 eV per atom on average, and a compound carries its elements' errors in proportion.", "Our list of phases has no other structure of this formula, so none was compared.", "r²SCAN puts the magnetic metals Cr, Fe and Co too low in energy beside many of their compounds, so one that has been made can seem unstable, most of all where that element is among its competing phases. In our tests, the formation energies of CoSb, Co₂P, Zr₂Co, HfCo₂, FeGe, FeSi and Cr₃Si lay about 0.1 to 0.2 eV per atom above measured ones, but those of Pt's alloys with Cr or Fe (CrPt₃, FePt, FePt₃ and Fe₃Pt) lay about as far below.", "In an intermetallic compound, boride, carbide or silicide of a transition metal, the gap in r²SCAN can be too wide as well as too narrow."], "caution": "Some of these results are doubtful; see the notes after them.", "structure": {"cell": {"a": 5.8}, "sites": [["Nb", "4a", 0, 0, 0], ["Mn", "4c", 0.25, 0.25, 0.25], ["Fe", "4d", 0.75, 0.75, 0.75], ["Si", "4b", 0.5, 0.5, 0.5]], "relaxed_in": "r²SCAN", "before_relaxation": {"source": "a calculated one from the Open Quantum Materials Database", "space_group": "F-43m", "cell": {"a": 5.839}, "sites": [["Nb", "4a", 0, 0, 0], ["Mn", "4c", 0.25, 0.25, 0.25], ["Fe", "4d", 0.75, 0.75, 0.75], ["Si", "4b", 0.5, 0.5, 0.5]]}}, "values": {"formation_energy_eV_per_atom": -0.266, "energy_above_hull_meV_per_atom": 191, "cohesive_energy_eV_per_atom": 5.01, "band_gap_eV": 0.19, "gap_is_direct": false, "least_direct_gap_eV": 0.37, "density_g_per_cm3": 7.89, "volume_Å3_per_atom": 12.2, "magnetic_order": "none", "list_of_orders": [{"order": "spins opposed in 1/3 of the Fe–Mn pairs at 3.00 Å and 2/3 of the Mn–Mn pairs at 4.24 Å (2.3 μB on Mn and 2.1 μB on Fe)", "energy_meV_per_magnetic_atom": -55}, {"order": "no moments", "energy_meV_per_magnetic_atom": -44}, {"order": "spins opposed in 1/4 of the Fe–Mn pairs at 3.00 Å and half of the Mn–Mn pairs at 4.24 Å (1.7 to 3.0 μB on Mn and 2.3 μB on Fe)", "energy_meV_per_magnetic_atom": -10.1}, {"order": "parallel spins on Mn and Fe with Nb opposed (3.0 μB on Mn and 2.5 μB on Fe)", "energy_meV_per_magnetic_atom": 0}], "dimensions_of_bonding": 3, "is_polar": false, "nearest_neighbours_Å": {"Mn–Si": 2.51, "Nb–Fe": 2.51, "Nb–Mn": 2.51}, "neighbours": {"Nb": "4 Mn at 2.51 Å, 4 Fe at 2.51 Å and 6 Si at 2.90 Å", "Mn": "4 Nb at 2.51 Å, 4 Si at 2.51 Å and 6 Fe at 2.90 Å", "Fe": "4 Nb at 2.51 Å, 4 Si at 2.51 Å and 6 Mn at 2.90 Å", "Si": "4 Mn at 2.51 Å, 4 Fe at 2.51 Å and 6 Nb at 2.90 Å"}, "lowest_mixture_of_other_formulas": [{"formula": "NbMnSi", "space_group": "Pnma", "share_of_atoms": 0.75, "formation_energy_eV_per_atom": -0.61, "structure_is_by_analogy": true}, {"formula": "Fe", "share_of_atoms": 0.25}], "energy_above_that_mixture_meV_per_atom": 191}, "notes_on_the_results": {"notes": ["With a gap as narrow as this crystal's, r²SCAN can put the wrong valley lowest, as it does in Ge.", "The formation energy is relative to bcc Nb, antiferromagnetic δ-Mn (lower in r²SCAN than its usual form), ferromagnetic bcc Fe and diamond Si.", "This is the lowest state found from ten collinear starts. The list's distances and energies, per Mn or Fe atom, are from rougher runs with fewer k-points, on the structure relaxed from parallel spins. With the two compared states relaxed and with the full k-points, this state lies 219 meV per Mn or Fe atom below the state whose large Mn and Fe spins are parallel. The list leaves out further states, from +19.6 up. In the list, the states at −55, −10.1 and 0 are metals.", "The band gap is indirect, from Γ to X. The least direct gap lies at X."]}, "run_times": {"relaxation_and_ground_state": ["The learned potential PET-OMat, first guess at the structure, which DFT may not use (4 atoms): 8 s on 4 vCPUs (AMD EPYC).", "r²SCAN single point, 2 runs (4 atoms, spin-polarised): 9 s (9×9×9 k-mesh, light settings) and 11 s (6×6×6 k-mesh) on 4 vCPUs (AMD EPYC).", "r²SCAN relaxation, 2 runs (4 atoms, 9×9×9 k-mesh): 10 s (5 steps) and 16 s (spin-polarised, 6 steps) on 4 vCPUs (AMD EPYC).", "r²SCAN relaxation, 5 runs (spin-polarised): from 9 s (4 atoms, 16×16×16 k-mesh, 4 steps) to 25 s (8 atoms, 392 k-points, 6 steps) on 16 vCPUs (AMD EPYC), summing to 93 s.", "r²SCAN single point, 10 runs: from 5 s (4 atoms, 9×9×9 k-mesh) to 34 s (8 atoms, 512 k-points, spin-polarised, light settings) on 4 vCPUs (AMD EPYC), summing to 2.3 min.", "r²SCAN single point, 2 runs (16 atoms, 256 k-points, spin-polarised, light settings): 12 s each on 16 vCPUs (AMD EPYC).", "r²SCAN single point with band energies, 3 runs (4 atoms, 432 k-points): from 5 s (bands at 12 k-points) to 7 s (bands at 97 k-points) on 4 vCPUs (AMD EPYC), summing to 17 s.", "Together these used 45 vCPU-minutes."]}}